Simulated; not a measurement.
{"material": "amorphous SiO₂/largely crystalline HfO₂ with an oxide layer of 50% Mo and 50% P", "family": "dipole layers between amorphous silica and largely crystalline hafnia", "design": {"dopant": "Mo", "codopant": "P", "share": 50}, "added_cations_1e14_per_cm2": {"Mo": 3.63, "P": 3.63}, "method": "Learned potentials made this structure. NEP89 quenched the two films, and PET-MAD relaxed them, and then, with every mass set to 25 u, melted the middle of the stack at 5000 K, held it at 3200 K for 4.5 ps, cooled it to 1400 K in 9 ps and then to 100 K, and relaxed it. r²SCAN at 500 eV (PAW, Γ point, dipole correction) then relaxed it for up to 12 steps, towards 0.12 eV/Å. Atoms tagged 0 stayed where the potentials put them, and those tagged 2 moved as one body. The undoped stacks' and crystalline oxides' values were calculated beforehand in the DFT code, with the same PAW files. A threshold shift is the vacuum step of a blank, which is the same stack with a layer of HfO₂, less this stack's. In trials with P alone, no chain of bonds joined the silica to the hafnia in 3 of 16 cells. The shift of such a cell is that of two separate faces with the oxide between them, and not of a bonded gate stack.", "check_against_measurements": "This method missed its check: for six elements, differences between mean shifts were 0.32 V off, where 0.25 was allowed and predicting no change gives 0.44. That supports a large change's direction, and not its size. The other quantities are unchecked. No measured shift was compared for Mo. No measured shift was compared for P.", "limits": "There is no silicon channel, gate metal or fixed charge, and the layer was put at the interface by hand. The potentials have no explicit long-range electrostatics. PET-MAD's energies favour large dipoles more than r²SCAN's do, so it probably exaggerates differences between layers. The slab's free faces can set its gap. The melt's height is fixed by an assumed volume for each oxide, which the added thickness mostly repeats.", "note": "This is one small glass. Its step scatters from glass to glass by 0.6 to 1.2 V, depending on the layer, so only the mean of many is a prediction. A state's shares are as the DFT code divides it among the atoms, and another division would give other shares.", "zero_of_the_shifts": "The blank only adds HfO₂ to HfO₂, which should shift nothing, yet its vacuum step lies 0.26 ± 0.05 V from that of the stack with no layer, for an unknown cause. So the zero of these shifts is unsure by about that much, and those from the blank were mostly more negative than the measured ones.", "threshold_shift_of_all_cells_V": {"mean": -0.335, "standard_error": 0.084, "cells": 124, "mean_from_the_stack_with_no_layer": -0.061}, "r2SCAN": {"vacuum_step_hafnia_less_silica_eV": -1.862, "slab_gap_eV": 1.245, "highest_filled_state_shares": {"O": 0.95, "Si": 0.02, "Hf": 0.0, "P": 0.0, "Mo": 0.03}, "lowest_empty_state_shares": {"O": 0.38, "Si": 0.0, "Hf": 0.03, "P": 0.01, "Mo": 0.58}, "threshold_shift_V": 1.128, "largest_force_left_eV_per_angstrom": 0.073, "dopants": {"Mo": {"effective_coordination_number": 3.79, "oxygen_bond_angstrom": 1.789, "share_of_its_oxygens_on_Si": 0.12, "share_of_its_oxygens_on_Hf": 0.47}, "P": {"effective_coordination_number": 3.87, "oxygen_bond_angstrom": 1.535, "share_of_its_oxygens_on_Si": 0.25, "share_of_its_oxygens_on_Hf": 0.5}}, "Si_O_Si_bridges": 45, "oxygens_on_one_Si": 6, "O_O_bonds": 0}, "structure_from_the_learned_potentials": {"cell_angstrom": [10.5, 10.5, 31.0], "elements": "O O Si O O O O O O O Si O O O Si Si O O Si Si O O Si Si O O Si O Si Si O Si Si Si Si Si O Si Si O Si O Si O O O O O Si O O O O O O Si O O O O O O O Si O O Si O O O O O O Hf Hf Hf O O O Hf O O O O O Hf O O O Hf Hf Hf O O O Hf O O O O O Hf O O O O O O O Hf O O O O Hf O Hf O O Hf Hf O O O Hf O O O O O Hf O Hf Hf Hf Hf O Hf O O O Hf O Hf O O P Mo Mo O O O O O Mo O Mo O P O P O O O O O O O O O O O P O", "tags": "101000101101001011110110100000111000111111111010111100001000001000010111221122212111221111121222212112122121221211111212211122222221111211122221111111111111111111111111111111", "positions_angstrom": [[8.618, 8.838, 10.232], [10.096, 2.97, 6.278], [10.25, 7.953, 13.166], [10.276, 7.886, 8.401], [8.275, 9.634, 7.758], [0.673, 5.413, 7.519], [8.285, 4.937, 10.581], [6.567, 9.819, 5.613], [1.06, 6.025, 9.87], [8.789, 8.436, 12.827], [7.968, 6.648, 6.627], [4.451, 7.468, 12.866], [10.433, 0.871, 7.822], [6.603, 4.826, 8.619], [5.899, 7.294, 12.19], [10.237, 1.318, 6.268], [4.215, 3.492, 13.004], [8.27, 4.391, 17.96], [8.052, 1.812, 12.153], [1.456, 6.418, 11.384], [8.426, 7.992, 5.771], [0.757, 0.992, 12.151], [5.286, 2.78, 12.007], [3.906, 7.888, 8.177], [2.206, 7.792, 11.209], [9.047, 0.356, 5.643], [1.273, 0.52, 8.653], [5.052, 3.951, 6.797], [8.095, 9.594, 6.145], [8.754, 8.41, 8.709], [5.841, 3.861, 10.941], [2.568, 9.139, 10.495], [3.373, 2.284, 10.101], [2.573, 0.771, 6.113], [4.541, 2.48, 7.248], [5.128, 10.182, 6.278], [0.81, 9.182, 13.088], [0.282, 2.543, 12.453], [7.977, 9.204, 11.673], [6.451, 8.761, 11.736], [6.687, 5.038, 10.243], [2.772, 10.135, 11.782], [2.772, 3.972, 12.431], [2.824, 3.594, 10.84], [2.405, 5.523, 12.31], [2.347, 10.496, 7.549], [2.286, 0.456, 14.153], [4.578, 6.407, 8.028], [9.202, 3.644, 10.233], [0.038, 3.478, 11.138], [6.093, 6.423, 10.81], [8.283, 2.358, 10.632], [7.896, 7.128, 8.196], [5.435, 1.147, 6.96], [3.135, 2.264, 6.452], [9.962, 4.317, 7.24], [8.155, 0.237, 12.027], [4.354, 2.448, 8.854], [2.32, 7.533, 7.938], [6.473, 6.124, 6.27], [8.878, 5.3, 6.517], [1.109, 0.936, 5.433], [3.864, 8.783, 9.567], [0.96, 6.769, 8.413], [9.624, 3.639, 8.687], [4.681, 8.892, 7.163], [5.628, 5.337, 7.42], [1.976, 1.678, 9.523], [3.78, 10.468, 5.354], [0.116, 6.705, 12.241], [1.519, 3.249, 13.215], [1.277, 9.761, 9.692], [5.734, 5.72, 23.636], [6.989, 2.218, 25.217], [8.377, 4.204, 20.099], [6.176, 1.954, 21.615], [8.457, 5.722, 23.822], [5.735, 2.218, 23.635], [5.697, 0.469, 25.592], [3.234, 7.373, 20.041], [5.695, 7.474, 25.591], [1.968, 6.708, 21.304], [8.857, 0.371, 19.07], [6.892, 5.653, 19.735], [0.442, 3.97, 25.583], [9.573, 7.47, 24.11], [1.901, 6.291, 18.549], [9.75, 7.493, 21.986], [4.235, 5.397, 19.926], [10.449, 7.439, 18.752], [5.691, 5.672, 17.979], [6.991, 9.216, 25.217], [7.176, 0.244, 21.595], [3.209, 2.221, 23.831], [5.738, 9.215, 23.633], [9.572, 3.97, 24.109], [0.443, 0.469, 25.584], [4.78, 7.564, 18.408], [8.459, 9.219, 23.823], [1.46, 8.644, 19.439], [9.874, 0.492, 21.902], [4.321, 7.473, 24.121], [10.147, 7.36, 14.691], [8.139, 7.468, 25.64], [2.884, 3.97, 25.643], [7.102, 8.043, 21.529], [5.696, 3.972, 25.592], [2.152, 1.567, 20.625], [8.136, 3.97, 25.635], [1.734, 9.219, 25.217], [9.643, 3.922, 21.88], [0.442, 7.47, 25.584], [9.898, 6.103, 16.919], [6.182, 6.202, 16.229], [5.724, 5.588, 21.445], [1.616, 3.982, 21.449], [0.397, 2.184, 21.519], [0.485, 5.714, 23.627], [4.52, 3.918, 21.982], [1.735, 5.718, 25.216], [6.991, 5.72, 25.216], [4.586, 7.355, 21.785], [4.678, 0.624, 22.056], [7.039, 3.946, 21.64], [9.572, 0.471, 24.111], [3.207, 9.222, 23.831], [2.883, 0.47, 25.646], [3.208, 5.722, 23.83], [0.482, 2.218, 23.629], [8.138, 0.468, 25.638], [4.323, 0.471, 24.122], [9.901, 5.655, 19.786], [3.218, 3.474, 20.467], [8.684, 9.187, 21.219], [5.531, 9.311, 21.475], [4.324, 3.972, 24.12], [9.922, 2.588, 19.649], [2.338, 10.438, 19.294], [2.379, 3.655, 18.615], [0.484, 9.215, 23.629], [8.455, 2.219, 23.823], [1.736, 2.219, 25.215], [2.881, 7.47, 25.644], [0.348, 5.761, 21.601], [3.626, 10.228, 17.814], [9.441, 2.107, 17.237], [0.317, 7.035, 16.017], [9.466, 3.963, 16.708], [5.308, 9.394, 17.945], [9.005, 8.385, 19.471], [3.71, 9.316, 20.376], [0.746, 0.847, 18.385], [9.286, 2.369, 13.087], [8.744, 4.056, 15.225], [2.193, 4.958, 17.376], [6.627, 6.661, 13.51], [4.996, 6.792, 14.675], [7.17, 2.462, 19.591], [9.815, 1.37, 18.583], [0.86, 3.948, 16.505], [5.907, 2.29, 18.667], [4.841, 2.146, 19.865], [5.635, 3.605, 17.97], [4.424, 1.642, 11.189], [6.187, 9.586, 19.468], [6.599, 2.198, 12.757], [4.281, 8.077, 15.574], [6.416, 9.256, 16.707], [0.364, 8.272, 16.907], [3.93, 5.48, 14.629], [1.641, 6.319, 15.859], [3.853, 5.102, 16.999], [1.719, 10.473, 12.909], [5.88, 1.108, 17.777]]}, "structure_after_r2SCAN": {"cell_angstrom": [10.5, 10.5, 31.0], "elements": "O O Si O O O O O O O Si O O O Si Si O O Si Si O O Si Si O O Si O Si Si O Si Si Si Si Si O Si Si O Si O Si O O O O O Si O O O O O O Si O O O O O O O Si O O Si O O O O O O Hf Hf Hf O O O Hf O O O O O Hf O O O Hf Hf Hf O O O Hf O O O O O Hf O O O O O O O Hf O O O O Hf O Hf O O Hf Hf O O O Hf O O O O O Hf O Hf Hf Hf Hf O Hf O O O Hf O Hf O O P Mo Mo O O O O O Mo O Mo O P O P O O O O O O O O O O O P O", "tags": "101000101101001011110110100000111000111111111010111100001000001000010111221122212111221111121222212112122121221211111212211122222221111211122221111111111111111111111111111111", "positions_angstrom": [[8.575, 8.818, 10.239], [10.096, 2.97, 6.278], [10.206, 8.04, 13.196], [10.276, 7.886, 8.401], [8.275, 9.634, 7.758], [0.673, 5.413, 7.519], [8.284, 4.974, 10.574], [6.567, 9.819, 5.613], [1.015, 6.052, 9.89], [8.783, 8.616, 12.857], [7.968, 6.648, 6.627], [4.416, 7.406, 12.863], [10.433, 0.871, 7.822], [6.603, 4.826, 8.619], [5.896, 7.271, 12.234], [10.237, 1.318, 6.268], [4.152, 3.587, 12.993], [8.014, 4.703, 18.185], [7.968, 1.864, 12.137], [1.38, 6.462, 11.405], [8.426, 7.992, 5.771], [0.692, 0.951, 12.164], [5.233, 2.851, 12.019], [3.906, 7.888, 8.177], [2.19, 7.803, 11.233], [9.047, 0.356, 5.643], [1.273, 0.52, 8.653], [5.052, 3.951, 6.797], [8.095, 9.594, 6.145], [8.754, 8.41, 8.709], [5.807, 3.9, 10.936], [2.555, 9.142, 10.504], [3.349, 2.328, 10.087], [2.573, 0.771, 6.113], [4.541, 2.48, 7.248], [5.128, 10.182, 6.278], [0.85, 9.186, 13.185], [0.226, 2.511, 12.442], [7.918, 9.247, 11.657], [6.414, 8.749, 11.786], [6.683, 5.056, 10.24], [2.751, 10.145, 11.794], [2.692, 3.991, 12.405], [2.784, 3.654, 10.806], [2.266, 5.529, 12.356], [2.347, 10.496, 7.549], [2.297, 0.536, 14.135], [4.578, 6.407, 8.028], [9.175, 3.663, 10.221], [0.002, 3.446, 11.128], [6.099, 6.431, 10.842], [8.206, 2.423, 10.625], [7.896, 7.128, 8.196], [5.435, 1.147, 6.96], [3.135, 2.264, 6.452], [9.962, 4.317, 7.24], [7.995, 0.3, 11.916], [4.354, 2.448, 8.854], [2.32, 7.533, 7.938], [6.473, 6.124, 6.27], [8.878, 5.3, 6.517], [1.109, 0.936, 5.433], [3.851, 8.776, 9.576], [0.96, 6.769, 8.413], [9.624, 3.639, 8.687], [4.681, 8.892, 7.163], [5.628, 5.337, 7.42], [1.967, 1.684, 9.525], [3.78, 10.468, 5.354], [0.038, 6.799, 12.251], [1.474, 3.213, 13.189], [1.27, 9.761, 9.695], [5.437, 6.131, 23.866], [6.692, 2.629, 25.447], [8.089, 4.612, 20.317], [5.872, 2.374, 21.852], [8.16, 6.133, 24.052], [5.438, 2.629, 23.865], [5.4, 0.88, 25.822], [2.966, 7.732, 20.235], [5.398, 7.886, 25.822], [1.659, 7.121, 21.48], [8.539, 0.702, 19.524], [6.598, 6.03, 19.951], [0.145, 4.381, 25.814], [9.276, 7.881, 24.34], [1.625, 6.546, 18.74], [9.456, 7.915, 22.201], [3.929, 5.769, 20.172], [10.213, 7.756, 18.856], [5.454, 6.055, 18.13], [6.694, 9.628, 25.447], [6.88, 0.68, 21.827], [2.912, 2.632, 24.061], [5.44, 9.626, 23.864], [9.274, 4.381, 24.339], [0.146, 0.88, 25.814], [4.492, 7.942, 18.582], [8.162, 9.63, 24.053], [1.267, 8.954, 19.506], [9.597, 0.902, 22.139], [4.024, 7.884, 24.352], [10.013, 7.438, 14.722], [7.841, 7.879, 25.87], [2.586, 4.381, 25.874], [6.86, 8.51, 21.708], [5.398, 4.383, 25.822], [1.857, 1.945, 20.862], [7.839, 4.381, 25.866], [1.437, 9.63, 25.447], [9.355, 4.34, 22.109], [0.144, 7.881, 25.814], [9.604, 6.309, 17.006], [6.045, 6.454, 16.403], [5.419, 5.956, 21.656], [1.324, 4.39, 21.637], [0.122, 2.599, 21.76], [0.188, 6.125, 23.858], [4.231, 4.279, 22.21], [1.438, 6.129, 25.446], [6.693, 6.131, 25.447], [4.323, 7.748, 21.993], [4.376, 1.031, 22.281], [6.757, 4.358, 21.88], [9.275, 0.882, 24.341], [2.91, 9.634, 24.061], [2.585, 0.882, 25.876], [2.91, 6.133, 24.06], [0.184, 2.629, 23.859], [7.841, 0.88, 25.869], [4.026, 0.882, 24.353], [9.629, 6.04, 19.988], [2.923, 3.847, 20.687], [8.412, 9.665, 21.318], [5.261, 9.717, 21.715], [4.026, 4.383, 24.35], [9.629, 2.94, 19.902], [2.078, 10.798, 19.526], [2.21, 3.914, 18.78], [0.187, 9.626, 23.859], [8.158, 2.63, 24.053], [1.439, 2.63, 25.446], [2.584, 7.881, 25.875], [0.03, 6.206, 21.824], [3.348, 10.632, 18.036], [9.045, 2.317, 17.559], [0.059, 7.187, 16.111], [9.185, 4.163, 16.945], [5.029, 9.797, 18.205], [8.834, 8.733, 19.62], [3.445, 9.694, 20.586], [0.38, 1.101, 18.708], [9.226, 2.357, 13.079], [8.477, 4.157, 15.447], [1.967, 5.237, 17.573], [6.597, 6.69, 13.586], [4.904, 6.868, 14.71], [6.883, 2.862, 19.827], [9.476, 1.673, 18.919], [0.547, 4.138, 16.823], [5.625, 2.674, 18.902], [4.555, 2.515, 20.088], [5.348, 3.98, 18.195], [4.366, 1.708, 11.22], [5.966, 9.943, 19.699], [6.541, 2.278, 12.783], [4.135, 8.176, 15.49], [6.068, 9.618, 16.918], [0.113, 8.462, 16.945], [3.872, 5.528, 14.78], [1.396, 6.455, 16.039], [3.616, 5.489, 17.208], [1.714, 10.493, 12.925], [5.63, 1.471, 18.036]]}, "run_times": ["melt and quench of 2 cells with the learned potential PET-MAD, 64 runs (174 atoms): 2,265 to 5,448 s each on 4 vCPUs (AMD EPYC, Intel Xeon).", "r²SCAN relaxation, 127 runs (174 atoms): 117 to 1,138 s each on 16 vCPUs (AMD EPYC, Intel Xeon).", "HSE06 single point, 4 runs (174 atoms): 547 to 857 s each on 16 vCPUs (AMD EPYC)."]}